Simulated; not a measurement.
{"material": "amorphous Si₆₆B₃₄ oxynitride with 60% N", "nominal_atomic_percent": {"B": 14.12, "N": 35.08, "O": 23.39, "Si": 27.41}, "how_its_cells_were_made": "The learned potential PET-MAD-S 1.6 cooled 6 melts of about 100 atoms (starting temperature 3800 to 4400 K) at 110 to 120 K/ps, with its pressure corrected to DFT's, to 45% of their starting temperature, and then to 300 K in a few ps. VASP, in r²SCAN+rVV10 without spin, then relaxed each glass's atoms and volume at 0 K. Springs kept the hot anions from pairing. So fast a quench leaves more disorder than a real glass has, and the composition may really crystallise or unmix.", "caution": "Some of these results are doubtful; see the notes after them.", "cell": "Number 2 of 6. One cell's values scatter about the glass's.", "atoms_in_the_cell": {"B": 14, "N": 34, "O": 24, "Si": 27}, "structure": {"method": "A learned potential's quench, last relaxed in r²SCAN+rVV10 by our DFT code.", "cubic_cell_side_angstrom": 10.154, "positions_angstrom": {"B": [[9.68, 5.91, 4.83], [1.98, 5.78, 4.67], [1.87, 0.97, 0.77], [0.65, 6.0, 2.55], [9.6, 6.98, 0.57], [5.78, 8.97, 8.87], [2.45, 9.52, 7.07], [3.26, 1.78, 4.06], [7.14, 3.47, 2.32], [3.58, 4.54, 5.98], [4.61, 7.1, 0.1], [7.24, 3.52, 8.25], [4.18, 0.72, 1.21], [3.27, 5.57, 2.75]], "N": [[3.96, 9.64, 2.06], [5.53, 6.06, 0.49], [8.35, 0.43, 0.96], [4.84, 8.28, 4.65], [9.54, 5.98, 3.37], [3.78, 4.39, 2.1], [1.94, 5.82, 3.24], [7.19, 9.43, 8.75], [0.79, 5.54, 5.39], [9.58, 8.19, 9.87], [7.13, 2.1, 8.86], [7.33, 4.34, 9.43], [3.21, 7.27, 0.6], [0.61, 6.34, 1.14], [3.05, 0.65, 6.74], [4.46, 2.16, 8.12], [3.11, 1.71, 0.95], [5.48, 0.91, 0.64], [2.52, 3.67, 6.5], [2.11, 4.36, 10.05], [8.71, 0.82, 6.67], [10.03, 2.92, 5.54], [3.27, 5.88, 5.46], [6.45, 0.1, 3.22], [8.29, 6.43, 0.89], [8.34, 2.96, 1.65], [4.48, 1.16, 4.24], [2.11, 2.3, 3.83], [1.06, 9.38, 7.45], [1.38, 6.75, 8.65], [1.21, 8.86, 2.49], [6.85, 4.85, 2.52], [7.5, 3.67, 6.88], [7.1, 2.68, 4.77]], "O": [[0.28, 4.36, 7.84], [4.86, 3.47, 0.09], [9.71, 8.65, 4.93], [2.04, 9.84, 0.27], [2.13, 8.18, 4.84], [6.13, 0.66, 6.64], [0.69, 1.53, 1.16], [9.57, 1.43, 3.39], [7.16, 7.31, 3.4], [6.04, 2.65, 2.51], [0.85, 0.34, 5.1], [6.96, 7.91, 6.09], [9.24, 8.2, 7.3], [3.31, 8.4, 6.97], [8.69, 6.06, 5.79], [4.78, 9.8, 8.52], [4.43, 6.34, 2.98], [4.79, 3.85, 5.93], [6.93, 8.67, 1.0], [7.5, 6.55, 8.31], [6.23, 5.66, 5.16], [9.69, 2.92, 9.64], [1.65, 2.19, 8.53], [5.33, 7.78, 9.26]], "Si": [[8.19, 9.12, 0.0], [2.53, 8.76, 1.45], [7.11, 5.99, 9.83], [6.09, 1.69, 3.81], [5.4, 2.12, 9.54], [8.0, 6.16, 2.57], [3.46, 7.62, 5.54], [0.94, 8.96, 4.07], [0.63, 1.85, 4.41], [9.36, 1.51, 1.79], [4.82, 9.64, 3.56], [1.91, 6.21, 10.11], [0.85, 4.15, 6.35], [7.37, 0.62, 7.72], [0.92, 3.55, 9.09], [8.41, 2.45, 5.93], [0.46, 8.07, 8.44], [9.91, 9.64, 6.3], [2.86, 2.25, 7.46], [8.09, 7.09, 6.9], [8.19, 3.07, 10.13], [6.37, 4.1, 5.62], [5.26, 5.3, 1.99], [4.65, 0.67, 7.3], [6.27, 7.26, 4.75], [6.73, 0.06, 1.54], [3.34, 3.45, 0.77]]}}, "density": {"method": "The volume that VASP's r²SCAN+rVV10 gave after the learned potential's quench.", "known_error": "It was 4% from the measured density (root mean square) in 45 oxide glasses and dense films.", "g_per_cm3": 2.81}, "thermal_conductivity": {"method": "Calculated by the harmonic theory of Allen and Feldman, in r²SCAN+rVV10 without spin, by our plane-wave PAW DFT code. That relaxed the cell's atoms again at its volume, to 0.003 eV/Å, and found its force constants by perturbation theory, at 500 eV and Γ. They were interpolated to 4×4×4 wavevectors, with the long-ranged forces of the Born charges. A mode's diffusivity sums its couplings to the others by the heat flux, and we gave that sum's delta function a Gaussian's standard deviation of 2 meV, which is four spacings of the lower half of the modes. The modes have Bose–Einstein statistics, and the structure is frozen at every temperature. Anharmonicity, the long free paths of sound waves, any electrons' heat and a film's interfaces are left out.", "known_error": "It usually reads low, and it failed its check on films. For about 55 bulk oxide glasses at room temperature, it gave a median 0.8 of the measured value, and 0.65 to 1.1 for eight in ten. About a quarter of those were measured as diffusivities, which we multiplied by our own heat capacities. For 19 oxide and nitride films the median was 0.8 too, but that range was 0.5 to 1.6, and it predicted the changes between one laboratory's films no better than assuming none. In–Zn and In–Ga–Zn oxides read 0.45 to 0.75, and no oxide of Hf or Zr could be checked. Other temperatures are nearly unchecked, and the cold values can be much lower still, as Si₃N₄'s was at 100 K.", "cautions": ["Some of these results are doubtful; see the notes after them."], "at_300_k_w_per_m_k": 1.25, "along_x_y_and_z_at_300_k_w_per_m_k": [1.54, 1.06, 1.13], "by_temperature_w_per_m_k": {"100 K": 0.466, "150 K": 0.741, "200 K": 0.955, "250 K": 1.12, "300 K": 1.25, "400 K": 1.42, "500 K": 1.53, "600 K": 1.6}, "notes_on_the_results": {"cautions": ["In this cell, halving or doubling the Gaussian changes the value at 100 K by 11%."]}}, "dielectric_response": {"method": "Perturbation theory in r²SCAN+rVV10 by our DFT code, on a shifted 2×2×2 mesh, with the ions' part from the harmonic modes at Γ. One soft mode can dominate that part in a cell.", "known_error": "These weren't themselves checked against measurements. In 356 oxide cells both constants were a median 2% above those of a method in VASP, whose static constant erred by about 25% against measured oxides. That one was 1.6 to 1.8 times too high for five of nine films with much La or Zr, and only 0.4 to 0.6 of the four highest measured constants, those of Nb₂O₅, SrTa₂O₆, LaLuO₃ and a bismuth borate.", "electronic_dielectric_constant": 3.44, "static_dielectric_constant": 6.71, "mean_born_charges_e": {"B": 2.16, "N": -2.19, "O": -1.9, "Si": 3.32}}, "notes_on_the_results": {"caution": ["In this cell, as last relaxed in r²SCAN+rVV10 by our DFT code, boron has only two neighbours within 2 Å at 1 of 14 sites. The learned potential's fast quench often leaves such atoms, which a real glass needn't have. In r²SCAN+rVV10, cells with them typically have a harmonic mode at 1,800 to 2,100 cm⁻¹, which cells without them lack."]}, "run_times": ["r²SCAN+rVV10 relaxation, perturbation theory with a field and Allen–Feldman sums in our DFT code (99 atoms): 316 s on 16 vCPUs (AMD EPYC)."]}